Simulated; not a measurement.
{"formula": "Cs4RbReO6", "space_group": "C2/m", "property": "effective masses", "method": {"name": "r²SCAN without spin–orbit coupling or phonons, as the bare bands' conductivity masses, averaged over each edge's carriers at 300 K", "program": "The DFT code and BoltzTraP2 26.3.1", "known_error": "We have no test on bands as narrow as its holes', whose masses depend strongly on the functional, and whose real carriers often hop as small polarons, while in our tests the electrons' masses of 12 semiconductors were 8% off HSE06's."}, "notes": ["A carrier's mass is the harmonic mean over directions.", "The distance to the next band is the least at one k-point, among the states within 0.1 eV of the edge.", "Spin–orbit coupling on its heavy atoms can change the masses markedly.", "Coordinates of k are in the reciprocal axes of the conventional cell.", "The remaining notes are on the crystal's structure and ground state.", "The gap in r²SCAN is typically 20 to 30% too narrow, by our tests."], "structure": {"cell": {"a": 6.897, "b": 12.053, "c": 6.65, "beta": 111.91}, "sites": [["Cs", "4g", 0, 0.3353, 0], ["Cs", "4h", 0, 0.1669, 0.5], ["Rb", "2a", 0, 0, 0], ["Re", "2d", 0, 0.5, 0.5], ["O", "4i", 0.337, 0, 0.6764], ["O", "8j", 0.1758, 0.3892, 0.6801]], "relaxed_in": "r²SCAN", "starting_structure": "a calculated one from the Open Quantum Materials Database"}, "values": {"electron_mass_mₑ": 0.93, "electron_masses_by_direction_mₑ": {"at 14° from [101]": 0.73, "along b": 0.92, "at 12° from [10−1]": 1.3}, "electron_density_of_states_mass_mₑ": 1.1, "effective_density_of_conduction_states_at_300_K_per_cm3": 3e+19, "conduction_bottom_at": "zone-boundary point k = (0, 1, 0)", "distance_to_the_next_conduction_band_eV": 0.32, "hole_mass_mₑ": 6.2, "hole_masses_by_direction_mₑ": {"at 8° from [101]": 3.8, "along b": 7.7, "at 11° from [10−1]": 11}, "hole_density_of_states_mass_mₑ": 7.8, "effective_density_of_valence_states_at_300_K_per_cm3": 5.5e+20, "valence_top_at": "near k = (0.14, 0.03, 0.29)", "distance_to_the_next_valence_band_eV": 0.02}, "ground_state": {"method": "r²SCAN", "program": "dft", "energy_above_hull_meV_per_atom": 5, "magnetic_order": "none"}, "run_times": {"this_property": ["r²SCAN single point with band energies, 5 runs (12 atoms, 36 k-points): from 6 s (bands at 115 k-points) to 19 s (bands at 320 k-points) on 16 vCPUs, summing to 58 s.", "r²SCAN single point with band energies (12 atoms, 36 k-points, bands at 1 k-point): 14 s on 4 vCPUs (Intel Xeon).", "BoltzTraP2, band interpolation and Boltzmann transport (12 atoms, 7 bands, 439 irreducible k-points): 10 s on 4 vCPUs (AMD EPYC).", "Together these used 17 vCPU-minutes."]}}